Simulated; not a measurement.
{"layers_of": "SiF", "formula": "SiF", "series": "Only the coverage changes.", "face": "Mo(110)", "about": "Part of a network of reactions for the thermal atomic layer deposition of Mo on itself. The slab was cut from the crystal at rev-vdW-DF2's lattice (a = 3.149 Å), and is 6.7 Å thick, with its lowest 50% of atoms held. In rev-vdW-DF2's tests of this slab with Cl, CO and an adatom, a finer k-mesh than the energies' moved an energy of adsorption by up to 0.03 eV (1.5%), a wider cell (where the site was the same) by 0.02 eV (0.8%), and more held layers by 0.02 eV (0.9%), where the percentages are of those energies' mean size. ", "method": "Plane-wave PAW DFT in our DFT code. rev-vdW-DF2 made the structures and vibrations, from starts that learned potentials proposed, and r²SCAN+rVV10, optB88-vdW and RPBE are single points on those structures. optB88-vdW is close kin to rev-vdW-DF2, so their agreement shows little. RPBE has no dispersion, so it binds large fragments too weakly, to the slab and to each other. A star marks what is adsorbed. Energies are electronic, with no zero-point energy unless they say so. PET-MAD ran with D3 dispersion. The slab is Mo64, with its lowest 32 atoms held, in a cell of 1.12 nm² by 25 Å, with a dipole correction. Its k-mesh is 2×2 shifted for structures and 3×3 for energies, which are extrapolated from a Gaussian smearing of 0.2 eV. Each energy had a search for lower electronic states. rev-vdW-DF2's also tested for a magnet, and the other methods have spin only where it found one. Each layer is the lowest that was found with every copy whole and touching the slab, and with no atom of the slab over about 1.8 Å from its site. It has to repeat with the cell, so an order that doesn't fit is missed. Copies may not come within bonding distance, of about 1.25 single bonds, except by metal, Si or B atoms, or as bare P. Nothing here tests a layer against breaking up, or against a compound of the film.", "known_errors": ["Against 9 binding energies of H, O and small molecules on Ru, Rh and Ir, derived from measurements, the mean absolute error was 0.33 eV (29% of the mean size) in rev-vdW-DF2, 0.49 (43%) in r²SCAN+rVV10, 0.33 (29%) in optB88-vdW and 0.29 (25%) in RPBE. In rev-vdW-DF2, all of them were too strong. RPBE's error is mostly that of NH₃ and two alkanes, which it binds too weakly or not at all. In rev-vdW-DF2, 7 differences between them of over 0.2 eV (0.61 on average) were 25% off, and 100% had the right sign. So rev-vdW-DF2 missed our pass mark (0.2 eV and 25%, with differences under 50% off and 85% right in sign). Trends between faces are barely tested. No measured case had a halogen, a precursor or a large ligand, or was on Mo or a compound.", "Against the 7 densest layers seen in vacuum on Ru and Rh, the mean absolute error was 0.10 of a layer (17% of the mean size) in rev-vdW-DF2, 0.14 (23%) in r²SCAN+rVV10, 0.10 (17%) in optB88-vdW and 0.08 (14%) in RPBE. Ours end where one more molecule binds by under 30 kT, partly at assumed temperatures, and Cl's and Br's were 56% and 31% too dense in rev-vdW-DF2, though slow sticking may limit the measured ones. Against 2 measured falls of binding with coverage on Ru, the mean absolute error was 0.18 eV (41% of the mean size) in rev-vdW-DF2, 0.15 (34%) in r²SCAN+rVV10, 0.18 (40%) in optB88-vdW and 0.07 (16%) in RPBE. So rev-vdW-DF2 met our pass mark (20% in the layers, and 0.2 eV and 50% in the falls). No measured case was of a large ligand, or on Mo or a compound.", "For 42 random fragments and faces, a search twice as long from another seed differed by 0.010 eV a copy on average over 216 counts (4% of their mean change with coverage), and 0.24 at worst, where no atom of the slab had moved by over 0.8 Å. Where one had, it was 0.037 eV a copy on average over 69 counts (11% of their mean change with coverage), and 0.23 at worst.", "In 54 random cases with no spin in the narrower cells, VASP's r²SCAN+rVV10 gave the changes in a copy's mean energy with coverage within 0.011 eV of this program's on average (2.4% of their mean size), and 0.05 eV at worst."], "search": "At each count the learned potential PET-MAD began 64 to 96 relaxations, of ordered and random arrangements and of changes to the lowest. Another learned potential also ranked the lowest, with short anneals. DFT relaxed up to 4 of each count, and a lower one may exist.", "reaction": "HF(g) + SiH4(g) → SiF* + 2.5 H2(g)", "how_to_read": "A further copy's energy is the mean for those added since the row before. Structures have z from the clean slab's highest atom. Only the last listed copy vibrates, with everything else still, and it needn't be a typical one.", "clean_face_in_rev-vdW-DF2": {"sides_Å": [[10.91, 0.0], [-3.64, 10.28]], "repeats_of_its_smallest_cell": 16, "work_function_eV": 4.84, "highest_atoms_Å": "Mo 0.00 0.00 -2.14; Mo -0.91 2.57 -2.14; Mo -1.82 5.14 -2.14; Mo -2.73 7.71 -2.14; Mo 2.73 0.00 -2.14; Mo 1.82 2.57 -2.14; Mo 0.91 5.14 -2.14; Mo 0.00 7.71 -2.14; Mo 5.45 0.00 -2.14; Mo 4.54 2.57 -2.14; Mo 3.64 5.14 -2.14; Mo 2.73 7.71 -2.14; Mo 8.18 0.00 -2.14; Mo 7.27 2.57 -2.14; Mo 6.36 5.14 -2.14; Mo 5.45 7.71 -2.14; Mo 0.91 1.28 0.00; Mo 0.00 3.86 0.00; Mo -0.91 6.43 0.00; Mo -1.82 9.00 0.00; Mo 3.64 1.29 0.00; Mo 2.73 3.86 0.00; Mo 1.82 6.43 0.00; Mo 0.91 9.00 0.00; Mo 6.36 1.29 0.00; Mo 5.45 3.86 0.00; Mo 4.54 6.43 0.00; Mo 3.64 9.00 0.00; Mo 9.09 1.29 0.00; Mo 8.18 3.86 0.00; Mo 7.27 6.43 0.00; Mo 6.36 9.00 0.00"}, "layers": [{"copies": 1, "per_nm²": 0.9, "each_further_copy_eV": {"rev-vdW-DF2": -2.66, "r²SCAN+rVV10": -2.83, "optB88-vdW": -2.61, "RPBE": -2.26, "range": "0.57 eV, 22% of their mean size (0.22 eV without RPBE)", "signs": "agree"}, "in_rev-vdW-DF2": {"copies_by_their_bonds": {"Si to 4 Mo": 1}, "bonds_to_the_slab_Å": {"Si–Mo": "2.45 to 2.79"}, "mean_bader_charge_e": -0.34, "work_function_eV": 5.19, "largest_move_of_a_slab_atom_Å": 0.1, "the_last_copy's_wavenumbers_cm-1": "81 105 172 249 263 845", "structure_Å": "F -2.72 7.71 3.42; Si -2.73 7.71 1.80"}}, {"copies": 4, "per_nm²": 3.6, "each_further_copy_eV": {"rev-vdW-DF2": -2.75, "r²SCAN+rVV10": -2.89, "optB88-vdW": -2.7, "RPBE": -2.31, "range": "0.58 eV, 22% of their mean size (0.19 eV without RPBE)", "signs": "agree"}, "mean_of_all_copies_eV": {"rev-vdW-DF2": -2.73, "r²SCAN+rVV10": -2.87, "optB88-vdW": -2.68, "RPBE": -2.3}, "in_rev-vdW-DF2": {"copies_by_their_bonds": {"Si to 4 Mo": 4}, "bonds_to_the_slab_Å": {"Si–Mo": "2.47 to 2.76"}, "to_the_nearest_other_copy_Å": "4.45", "mean_bader_charge_e": -0.3, "work_function_eV": 6.09, "largest_move_of_a_slab_atom_Å": 0.22, "the_last_copy's_wavenumbers_cm-1": "86 100 151 242 262 861", "structure_Å": "F 7.27 10.29 3.46; Si 7.27 10.28 1.85; F 7.27 2.57 3.46; Si 7.27 2.57 1.85; F 3.63 5.14 3.46; Si 3.64 5.14 1.85; F 0.00 7.72 3.45; Si 0.00 7.71 1.85"}}, {"copies": 6, "per_nm²": 5.3, "each_further_copy_eV": {"rev-vdW-DF2": -2.38, "r²SCAN+rVV10": -2.65, "optB88-vdW": -2.26, "RPBE": -1.85, "range": "0.80 eV, 35% of their mean size (0.39 eV without RPBE)", "signs": "agree"}, "mean_of_all_copies_eV": {"rev-vdW-DF2": -2.61, "r²SCAN+rVV10": -2.8, "optB88-vdW": -2.54, "RPBE": -2.15}, "in_rev-vdW-DF2": {"copies_by_their_bonds": {"Si to 4 Mo": 6}, "bonds_to_the_slab_Å": {"Si–Mo": "2.41 to 2.94"}, "to_the_nearest_other_copy_Å": "2.80 to 2.85", "contacts_of_bonding_length_between_copies": {"Si–Si": 3}, "mean_bader_charge_e": -0.22, "work_function_eV": 6.13, "largest_move_of_a_slab_atom_Å": 0.19, "the_last_copy's_wavenumbers_cm-1": "81 142 159 264 267 870", "structure_Å": "F 0.94 5.35 3.50; Si 0.92 5.26 1.90; F 6.38 5.24 3.49; Si 6.46 5.13 1.89; F -3.64 10.42 3.50; Si -3.64 10.35 1.90; F 7.24 2.36 3.50; Si 7.26 2.45 1.90; F -2.73 7.58 3.50; Si -2.73 7.65 1.90; F 1.80 2.47 3.49; Si 1.72 2.58 1.89"}}, {"copies": 8, "per_nm²": 7.1, "each_further_copy_eV": {"rev-vdW-DF2": -2.98, "r²SCAN+rVV10": -3.15, "optB88-vdW": -2.92, "RPBE": -2.45, "range": "0.70 eV, 24% of their mean size (0.23 eV without RPBE)", "signs": "agree"}, "mean_of_all_copies_eV": {"rev-vdW-DF2": -2.7, "r²SCAN+rVV10": -2.89, "optB88-vdW": -2.64, "RPBE": -2.22}, "in_rev-vdW-DF2": {"copies_by_their_bonds": {"Si to 4 Mo": 8}, "bonds_to_the_slab_Å": {"Si–Mo": "2.44 to 3.11"}, "to_the_nearest_other_copy_Å": "3.19", "mean_bader_charge_e": -0.17, "work_function_eV": 6.25, "largest_move_of_a_slab_atom_Å": 0.1, "the_last_copy's_wavenumbers_cm-1": "71 132 155 251 275 877", "structure_Å": "F 2.93 7.57 3.51; Si 2.96 7.55 1.91; F 0.71 5.28 3.51; Si 0.67 5.31 1.91; F 4.35 10.42 3.51; Si 4.31 10.45 1.91; F -1.11 10.42 3.51; Si -1.14 10.45 1.91; F 4.74 2.43 3.51; Si 4.78 2.40 1.91; F 6.16 5.28 3.51; Si 6.13 5.31 1.91; F -2.53 7.57 3.51; Si -2.49 7.54 1.91; F -0.71 2.43 3.51; Si -0.67 2.40 1.91"}}, {"copies": 10, "per_nm²": 8.9, "each_further_copy_eV": {"rev-vdW-DF2": -2.02, "r²SCAN+rVV10": -2.29, "optB88-vdW": -1.86, "RPBE": -1.4, "range": "0.89 eV, 47% of their mean size (0.43 eV without RPBE)", "signs": "agree"}, "mean_of_all_copies_eV": {"rev-vdW-DF2": -2.57, "r²SCAN+rVV10": -2.77, "optB88-vdW": -2.48, "RPBE": -2.06}, "in_rev-vdW-DF2": {"copies_by_their_bonds": {"Si to 4 Mo": 6, "Si to 3 Mo": 4}, "bonds_to_the_slab_Å": {"Si–Mo": "2.40 to 2.94"}, "to_the_nearest_other_copy_Å": "2.81 to 3.23", "contacts_of_bonding_length_between_copies": {"Si–Si": 4}, "mean_bader_charge_e": -0.14, "work_function_eV": 6.32, "largest_move_of_a_slab_atom_Å": 0.14, "the_last_copy_is_bonded": "Si to 4 Mo", "the_last_copy's_wavenumbers_cm-1": "82 147 170 264 279 872", "structure_Å": "F 5.16 7.92 3.48; Si 5.09 7.97 1.88; F -0.03 7.55 3.53; Si -0.10 7.65 1.94; F 2.42 9.86 3.59; Si 2.46 9.83 1.99; F -0.82 10.42 3.54; Si -0.85 10.38 1.94; F -1.52 4.93 3.48; Si -1.46 4.89 1.88; F 4.45 2.44 3.54; Si 4.48 2.48 1.94; F 1.21 3.00 3.59; Si 1.18 3.02 1.99; F 7.41 2.66 3.54; Si 7.29 2.70 1.94; F -0.14 -0.09 3.54; Si -0.02 -0.13 1.94; F 3.67 5.30 3.53; Si 3.74 5.21 1.94"}}, {"copies": 12, "per_nm²": 10.7, "each_further_copy_eV": {"rev-vdW-DF2": -1.84, "r²SCAN+rVV10": -2.11, "optB88-vdW": -1.68, "RPBE": -1.17, "range": "0.94 eV, 55% of their mean size (0.43 eV without RPBE)", "signs": "agree"}, "mean_of_all_copies_eV": {"rev-vdW-DF2": -2.45, "r²SCAN+rVV10": -2.66, "optB88-vdW": -2.35, "RPBE": -1.91}, "in_rev-vdW-DF2": {"copies_by_their_bonds": {"Si to 4 Mo": 10, "Si to 3 Mo": 2}, "bonds_to_the_slab_Å": {"Si–Mo": "2.40 to 3.12"}, "to_the_nearest_other_copy_Å": "2.67 to 2.97", "contacts_of_bonding_length_between_copies": {"Si–Si": 9}, "mean_bader_charge_e": -0.12, "work_function_eV": 6.4, "largest_move_of_a_slab_atom_Å": 0.15, "the_last_copy_is_bonded": "Si to 4 Mo", "the_last_copy's_wavenumbers_cm-1": "115 160 176 253 283 867", "structure_Å": "F 9.47 2.94 3.55; Si 9.44 2.96 1.95; F 1.89 2.37 3.55; Si 1.97 2.34 1.95; F -2.68 7.43 3.57; Si -2.59 7.48 1.97; F 4.82 2.63 3.57; Si 4.80 2.53 1.97; F 6.89 4.77 3.55; Si 6.92 4.75 1.95; F 1.69 10.10 3.52; Si 1.75 10.19 1.92; F 8.14 0.28 3.57; Si 8.05 0.23 1.97; F -3.41 10.28 3.55; Si -3.36 10.20 1.95; F 5.24 7.71 3.55; Si 5.19 7.78 1.95; F 3.55 5.36 3.55; Si 3.46 5.38 1.95; F 0.13 7.90 3.53; Si 0.07 7.81 1.92; F 0.62 5.09 3.57; Si 0.64 5.20 1.97"}}, {"copies": 14, "per_nm²": 12.5, "each_further_copy_eV": {"rev-vdW-DF2": -0.85, "r²SCAN+rVV10": -0.96, "optB88-vdW": -0.73, "RPBE": -0.05, "range": "0.91 eV, 141% of their mean size (0.23 eV without RPBE)", "signs": "agree"}, "mean_of_all_copies_eV": {"rev-vdW-DF2": -2.22, "r²SCAN+rVV10": -2.42, "optB88-vdW": -2.12, "RPBE": -1.65}, "in_rev-vdW-DF2": {"copies_by_their_bonds": {"Si to 3 Mo": 7, "Si to 4 Mo": 6, "Si to 2 Mo": 1}, "bonds_to_the_slab_Å": {"Si–Mo": "2.39 to 3.19"}, "to_the_nearest_other_copy_Å": "2.30 to 2.70", "contacts_of_bonding_length_between_copies": {"Si–Si": 20}, "mean_bader_charge_e": -0.11, "work_function_eV": 6.48, "largest_move_of_a_slab_atom_Å": 0.26, "the_last_copy_is_bonded": "Si to 4 Mo", "the_last_copy's_wavenumbers_cm-1": "104 172 182 264 290 884", "structure_Å": "F 5.53 7.44 3.56; Si 5.80 7.39 1.98; F -0.13 7.40 3.51; Si -0.08 7.51 1.91; F 1.22 4.94 3.60; Si 1.19 4.88 2.00; F 4.53 10.01 3.54; Si 4.62 10.03 1.93; F 6.64 4.86 3.57; Si 6.69 4.94 1.97; F 0.08 10.11 3.62; Si -0.50 10.07 2.11; F -1.58 5.04 3.52; Si -1.47 5.01 1.92; F 4.95 2.31 3.58; Si 5.07 2.18 2.00; F 2.16 2.35 3.52; Si 2.07 2.30 1.92; F -2.87 8.33 3.62; Si -2.89 9.38 2.38; F 7.75 2.42 3.59; Si 7.68 2.34 1.99; F -0.54 2.08 3.52; Si -0.30 1.14 2.23; F 3.88 5.04 3.53; Si 3.94 5.05 1.93; F 2.65 7.91 3.52; Si 2.59 7.97 1.93"}}, {"copies": 15, "per_nm²": 13.4, "each_further_copy_eV": {"rev-vdW-DF2": -0.27, "r²SCAN+rVV10": -0.43, "optB88-vdW": -0.03, "RPBE": 0.56, "range": "0.99 eV, 307% of their mean size (0.40 eV without RPBE)", "signs": "differ, but only by RPBE's"}, "mean_of_all_copies_eV": {"rev-vdW-DF2": -2.09, "r²SCAN+rVV10": -2.28, "optB88-vdW": -1.98, "RPBE": -1.5}, "in_rev-vdW-DF2": {"copies_by_their_bonds": {"Si to 3 Mo": 11, "Si to 4 Mo": 3, "Si to 2 Mo": 1}, "bonds_to_the_slab_Å": {"Si–Mo": "2.38 to 3.18"}, "to_the_nearest_other_copy_Å": "2.33 to 2.69", "contacts_of_bonding_length_between_copies": {"Si–Si": 27}, "mean_bader_charge_e": -0.11, "work_function_eV": 6.42, "largest_move_of_a_slab_atom_Å": 0.21, "the_last_copy_is_bonded": "Si to 3 Mo", "the_last_copy's_wavenumbers_cm-1": "128 195 216 257 286 866", "structure_Å": "F 6.75 4.73 3.59; Si 6.83 4.87 1.99; F 2.20 2.46 3.51; Si 2.08 2.43 1.91; F 1.31 5.03 3.58; Si 1.23 4.95 1.98; F 7.73 2.24 3.56; Si 7.80 2.28 1.97; F -0.49 2.28 3.55; Si -0.26 1.32 2.27; F -2.90 8.48 3.61; Si -3.09 9.42 2.31; F 5.66 7.30 3.56; Si 5.92 7.25 1.97; F 3.14 -0.08 3.61; Si 3.02 -0.17 2.01; F 2.90 7.44 3.53; Si 2.97 7.45 1.93; F -0.05 7.51 3.50; Si -0.13 7.54 1.90; F 4.00 4.90 3.53; Si 4.07 4.88 1.93; F 2.20 10.05 3.57; Si 2.23 10.01 1.98; F 4.89 9.86 3.61; Si 5.09 9.92 2.01; F 4.95 2.34 3.56; Si 4.99 2.27 1.97; F 9.40 5.08 3.53; Si 9.55 5.01 1.93"}}, {"copies": 16, "per_nm²": 14.3, "each_further_copy_eV": {"rev-vdW-DF2": 0.1, "r²SCAN+rVV10": 0.02, "optB88-vdW": 0.25, "RPBE": 0.86, "range": "0.84 eV, 273% of their mean size (0.23 eV without RPBE)", "signs": "too near zero to tell"}, "mean_of_all_copies_eV": {"rev-vdW-DF2": -1.95, "r²SCAN+rVV10": -2.14, "optB88-vdW": -1.84, "RPBE": -1.35}, "in_rev-vdW-DF2": {"copies_by_their_bonds": {"Si to 3 Mo": 11, "Si to 4 Mo": 5}, "bonds_to_the_slab_Å": {"Si–Mo": "2.40 to 3.16"}, "to_the_nearest_other_copy_Å": "2.40 to 2.71", "contacts_of_bonding_length_between_copies": {"Si–Si": 33}, "mean_bader_charge_e": -0.1, "work_function_eV": 6.6, "largest_move_of_a_slab_atom_Å": 0.67, "the_last_copy_is_bonded": "Si to 3 Mo", "the_last_copy's_wavenumbers_cm-1": "187 194 249 251 279 876", "structure_Å": "F 3.38 5.52 3.53; Si 3.37 5.33 1.93; F 9.26 2.57 3.72; Si 9.36 2.71 2.13; F 7.84 7.85 3.54; Si 7.90 7.91 1.95; F 1.41 10.57 3.52; Si 1.32 10.64 1.93; F 10.46 0.11 3.53; Si 10.64 0.19 1.93; F 2.40 8.05 3.52; Si 2.31 8.02 1.92; F 4.20 2.86 3.64; Si 3.54 2.85 2.17; F 8.82 5.33 3.48; Si 8.97 5.23 1.88; F -1.30 10.51 3.64; Si -1.51 11.11 2.16; F 5.12 7.95 3.53; Si 5.08 7.98 1.93; F 6.70 2.73 3.58; Si 6.67 2.85 1.98; F 0.67 5.82 3.72; Si 0.56 5.69 2.13; F 6.12 5.42 3.54; Si 6.08 5.34 1.95; F 0.93 3.17 4.14; Si 1.18 3.01 2.56; F 10.57 8.19 3.58; Si 10.45 8.18 1.98; F 7.75 0.19 3.52; Si 7.75 0.29 1.92"}}], "denser_layers": "With 17 copies PET-MAD's relaxations left no such layer: a copy broke up (17 starts); a copy rose out of contact with the slab (15 starts). DFT didn't try that count. So the last row is where the search ended, and a real layer may saturate before or after it.", "unevenness": "In rev-vdW-DF2 these counts lie above patches of a thinner and a denser layer: 6 (0.60 eV a cell). Either the copies gather into islands, or the cell or the search missed a lower arrangement.", "lower_structures": ["In rev-vdW-DF2, with 16 in the cell, a start in which a copy rose out of contact with the slab ended 0.24 eV a cell lower, so that layer is at best metastable."], "whether_the_methods_agree_on_further_copies": {"margin_eV": 0.05, "on_each_member's_sign": {"agree": 7, "disagree": 1, "too_close_to_tell": 1}, "on_each_pair's_order": {"agree": 35, "disagree": 0, "too_close_to_tell": 1}}, "run_times": ["a search for a fragment's layers with the learned potential PET-MAD (100 atoms): 1,087 s on 16 vCPUs (AMD EPYC).", "anneals by molecular dynamics, and relaxations with a learned potential, and not DFT, 9 runs (66 to 96 atoms): 66 to 114 s each on one shared H100.", "relaxations with a learned potential, and not DFT, 9 runs (66 to 96 atoms): 1 to 2 s each on one shared H100.", "rev-vdW-DF2 relaxation of a slab in our DFT code, 34 runs (64 to 96 atoms): 29 to 169 s each on 16 vCPUs (AMD EPYC).", "rev-vdW-DF2 single point on a slab in our DFT code, with a search for lower electronic states, 11 runs (64 to 96 atoms): 20 to 374 s each on 16 vCPUs (AMD EPYC).", "r²SCAN+rVV10 single point on a slab in our DFT code, with a search for lower electronic states, 10 runs (64 to 96 atoms): 119 to 166 s each on 16 vCPUs (AMD EPYC).", "optB88-vdW single point on a slab in our DFT code, with a search for lower electronic states, 10 runs (64 to 96 atoms): 41 to 67 s each on 16 vCPUs (AMD EPYC).", "RPBE single point on a slab in our DFT code, with a search for lower electronic states, 10 runs (64 to 96 atoms): 33 to 45 s each on 16 vCPUs (AMD EPYC).", "rev-vdW-DF2 force constants of an adsorbate by finite differences in our DFT code, 9 runs (66 to 96 atoms): 142 to 201 s each on 16 vCPUs (AMD EPYC)."]}